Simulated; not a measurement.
{"material": "amorphous SiO₂/largely crystalline HfO₂ with an oxide layer of 50% Ba and 50% Dy", "family": "dipole layers between amorphous silica and largely crystalline hafnia", "design": {"dopant": "Dy", "codopant": "Ba", "share": 50}, "added_cations_1e14_per_cm2": {"Ba": 3.63, "Dy": 3.63}, "method": "Learned potentials made this structure. NEP89 quenched the two films, and PET-MAD relaxed them, and then, with every mass set to 25 u, melted the middle of the stack at 5000 K, held it at 3200 K for 4.5 ps, cooled it to 1400 K in 9 ps and then to 100 K, and relaxed it. r²SCAN in our DFT code at 500 eV (PAW, Γ point, dipole correction) then relaxed it for up to 12 steps, towards 0.12 eV/Å. Atoms tagged 0 stayed where the potentials put them, and those tagged 2 moved as one body. The undoped stacks' and crystalline oxides' values were calculated beforehand in our DFT code, with the same PAW files. A threshold shift is the vacuum step of a blank, which is the same stack with a layer of HfO₂, less this stack's. The learned potential is poor for open 4f shells, so it melted Y in place of Dy, and only the DFT relaxation tells the two apart. There Dy is trivalent, with its 4f electrons held in the core, so their levels are left out of the gap.", "check_against_measurements": "This method missed its check: for six elements, differences between mean shifts were 0.32 V off, where 0.25 was allowed and predicting no change gives 0.44. That supports a large change's direction, and not its size. The other quantities are unchecked. No measured shift was compared for Ba. Measured with Dy alone, in other stacks: about −0.25 V from a 1 nm cap, of which an unknown share reached the interface (Van Elshocht et al., Journal of Vacuum Science and Technology B 27, 209, 2009).", "limits": "There is no silicon channel, gate metal or fixed charge, and the layer was put at the interface by hand. The potentials have no explicit long-range electrostatics. PET-MAD's energies favour large dipoles more than r²SCAN's do, so it probably exaggerates differences between layers. The slab's free faces can set its gap. The melt's height is fixed by an assumed volume for each oxide, which the added thickness mostly repeats.", "note": "This is one small glass. Its step scatters from glass to glass by 0.6 to 1.2 V, depending on the layer, so only the mean of many is a prediction. A state's shares are as our DFT code divides it among the atoms, and another division would give other shares.", "caution": "Some of these results are doubtful; see the notes after them.", "zero_of_the_shifts": "The blank only adds HfO₂ to HfO₂, which should shift nothing, yet its vacuum step lies 0.26 ± 0.05 V from that of the stack with no layer, for an unknown cause. So the zero of these shifts is unsure by about that much, and those from the blank were mostly more negative than the measured ones.", "threshold_shift_of_all_cells_V": {"mean": -0.98, "standard_error": 0.08, "cells": 128, "mean_from_the_stack_with_no_layer": -0.715}, "r2SCAN": {"vacuum_step_hafnia_less_silica_eV": 0.813, "slab_gap_eV": 3.385, "highest_filled_state_shares": {"Si": 0.0, "O": 0.95, "Hf": 0.04, "Ba": 0.01, "Dy": 0.01}, "lowest_empty_state_shares": {"Si": 0.25, "O": 0.72, "Hf": 0.0, "Ba": 0.02, "Dy": 0.01}, "threshold_shift_V": -2.835, "largest_force_left_eV_per_angstrom": 0.082, "dopants": {"Ba": {"effective_coordination_number": 5.82, "oxygen_bond_angstrom": 2.72, "share_of_its_oxygens_on_Si": 0.41, "share_of_its_oxygens_on_Hf": 0.67}, "Dy": {"effective_coordination_number": 4.67, "oxygen_bond_angstrom": 2.241, "share_of_its_oxygens_on_Si": 0.39, "share_of_its_oxygens_on_Hf": 0.61}}, "Si_O_Si_bridges": 44, "oxygens_on_one_Si": 8, "O_O_bonds": 0}, "structure_from_the_learned_potentials": {"cell_angstrom": [10.5, 10.5, 29.0], "elements": "Si O O Si O O Si O O O O O O O O O O O Si Si O Si O O O O Si Si O O Si O O Si Si O Si O Si Si O O O O Si Si O O O O O O O Si Si O O O Si Si Si O O Si O O O Si O O O Si O Hf Hf O Hf O O O Hf O O Hf O O O O O O Hf Hf Hf O O O O Hf O Hf Hf O O Hf Hf O O Hf O Hf Hf O Hf O Hf O Hf O O O O O Hf O O Hf O O O Hf O O O O O O O O O O O Hf O Hf O O O O Ba O Dy Dy O O O O Ba O Ba Dy Ba Dy", "tags": "110110010111001001101111011001000100010100000111100100100011011010001010111222122112212221121211222211121221122221121111221122121121211221221112111111111111111111", "positions_angstrom": [[3.138, 8.223, 10.246], [3.581, 6.788, 9.626], [6.627, 9.704, 5.302], [10.159, 0.943, 11.184], [5.936, 6.246, 12.014], [6.718, 4.893, 7.496], [4.509, 2.993, 8.209], [5.883, 2.909, 9.064], [7.6, 8.615, 7.594], [0.791, 1.252, 12.37], [7.286, 4.737, 10.127], [7.242, 9.918, 10.008], [5.556, 5.339, 5.159], [1.045, 4.351, 5.819], [3.93, 9.549, 9.68], [8.348, 3.036, 8.159], [1.243, 9.675, 5.433], [8.515, 6.148, 11.919], [1.083, 4.843, 12.007], [0.204, 8.68, 6.209], [1.226, 8.583, 13.459], [7.233, 10.446, 11.559], [5.056, 2.332, 14.747], [10.377, 4.715, 13.066], [4.457, 6.346, 7.278], [8.82, 0.393, 11.913], [2.323, 7.52, 12.956], [7.862, 9.688, 6.379], [9.864, 2.401, 6.122], [0.78, 4.549, 10.44], [4.021, 10.445, 8.318], [7.293, 3.114, 5.711], [2.915, 6.08, 5.185], [0.816, 3.076, 9.754], [3.371, 5.82, 8.341], [4.822, 3.277, 6.629], [7.117, 3.914, 8.74], [0.221, 10.433, 10.077], [1.555, 5.878, 6.075], [7.166, 6.157, 10.982], [3.652, 4.265, 8.758], [3.831, 10.454, 5.198], [1.917, 5.953, 7.656], [3.85, 1.557, 8.408], [6.113, 4.17, 6.157], [2.191, 2.116, 12.031], [6.995, 7.297, 9.847], [7.968, 3.801, 13.284], [6.282, 1.216, 11.922], [1.891, 1.73, 6.051], [5.171, 9.845, 7.337], [2.107, 2.284, 10.408], [8.015, 0.734, 6.867], [0.844, 2.901, 6.556], [8.798, 5.175, 13.226], [9.223, 9.119, 5.701], [2.683, 10.059, 7.483], [0.941, 3.118, 8.169], [0.233, 8.965, 9.403], [7.771, 8.563, 9.231], [2.395, 0.167, 5.996], [3.251, 6.889, 14.094], [8.668, 6.055, 14.586], [8.362, 2.306, 6.688], [1.54, 8.268, 10.004], [4.749, 7.971, 5.279], [0.517, 7.113, 5.818], [4.431, 6.442, 5.664], [9.302, 8.3, 9.743], [0.293, 8.938, 7.816], [9.99, 2.338, 10.373], [5.069, 9.499, 5.738], [7.487, 3.74, 19.346], [6.323, 2.032, 19.69], [5.543, 0.649, 13.777], [3.708, 9.067, 22.022], [4.826, 7.318, 22.311], [6.191, 0.315, 23.783], [10.232, 7.303, 20.18], [3.707, 5.572, 22.022], [4.823, 0.317, 22.308], [3.514, 3.901, 17.021], [8.044, 5.863, 17.836], [7.489, 9.061, 23.412], [3.708, 2.069, 22.02], [2.031, 10.04, 16.295], [8.959, 5.564, 22.023], [6.235, 2.061, 21.825], [8.633, 0.311, 23.833], [5.542, 5.332, 17.93], [7.17, 5.97, 16.018], [2.241, 9.065, 23.415], [0.802, 5.614, 19.684], [3.384, 3.819, 23.835], [7.484, 3.677, 16.355], [4.967, 3.722, 20.15], [8.633, 3.81, 23.832], [4.823, 3.82, 22.308], [8.638, 7.313, 23.839], [7.486, 2.06, 23.409], [0.355, 0.263, 17.141], [0.094, 5.284, 17.888], [1.74, 1.02, 18.481], [2.238, 2.067, 23.411], [5.376, 3.474, 16.356], [0.942, 3.818, 23.784], [8.96, 9.061, 22.022], [9.387, 9.079, 19.326], [10.393, 0.698, 15.124], [10.077, 7.313, 22.314], [10.073, 3.812, 22.309], [0.989, 9.056, 21.831], [7.488, 5.562, 23.412], [10.13, 0.288, 20.214], [6.082, 9.074, 19.735], [3.39, 7.32, 23.841], [0.691, 2.108, 19.689], [8.9, 9.82, 17.271], [5.789, 1.962, 17.729], [4.983, 0.358, 20.23], [6.237, 9.059, 21.827], [6.196, 7.313, 23.785], [3.681, 4.647, 18.864], [2.06, 3.736, 19.588], [6.192, 3.816, 23.783], [2.238, 5.568, 23.414], [0.485, 9.0, 18.212], [0.985, 2.061, 21.827], [10.091, 3.906, 20.129], [9.095, 3.94, 17.825], [6.236, 5.563, 21.826], [2.557, 6.288, 18.929], [0.986, 5.561, 21.829], [9.868, 2.045, 18.085], [7.67, 7.835, 19.503], [3.384, 0.319, 23.833], [8.958, 2.06, 22.019], [4.348, 9.7, 14.248], [0.947, 7.312, 23.79], [0.942, 0.317, 23.784], [5.422, 9.194, 17.894], [6.757, 5.796, 19.468], [5.186, 7.217, 20.139], [10.074, 0.312, 22.309], [3.387, 8.216, 11.857], [10.015, 3.652, 15.96], [7.208, 0.63, 14.916], [6.757, 9.361, 12.682], [8.98, 8.952, 14.434], [5.625, 5.131, 15.06], [5.297, 7.708, 13.735], [2.072, 10.42, 14.314], [1.654, 6.316, 12.096], [3.368, 1.369, 12.779], [7.406, 0.214, 19.327], [2.148, 3.693, 12.557], [5.316, 3.855, 12.586], [6.72, 7.797, 15.388], [1.503, 5.15, 15.828], [8.815, 2.39, 14.856], [2.881, 9.125, 18.825], [6.84, 0.007, 17.077]]}, "structure_after_r2SCAN": {"cell_angstrom": [10.5, 10.5, 29.0], "elements": "Si O O Si O O Si O O O O O O O O O O O Si Si O Si O O O O Si Si O O Si O O Si Si O Si O Si Si O O O O Si Si O O O O O O O Si Si O O O Si Si Si O O Si O O O Si O O O Si O Hf Hf O Hf O O O Hf O O Hf O O O O O O Hf Hf Hf O O O O Hf O Hf Hf O O Hf Hf O O Hf O Hf Hf O Hf O Hf O Hf O O O O O Hf O O Hf O O O Hf O O O O O O O O O O O Hf O Hf O O O O Ba O Dy Dy O O O O Ba O Ba Dy Ba Dy", "tags": "110110010111001001101111011001000100010100000111100100100011011010001010111222122112212221121211222211121221122221121111221122121121211221221112111111111111111111", "positions_angstrom": [[3.165, 8.213, 10.239], [3.619, 6.794, 9.599], [6.627, 9.704, 5.302], [10.104, 0.881, 11.156], [5.92, 6.19, 11.966], [6.718, 4.893, 7.496], [4.509, 2.993, 8.209], [5.883, 2.908, 9.051], [7.6, 8.615, 7.594], [0.738, 1.206, 12.316], [7.317, 4.716, 10.117], [7.3, 9.881, 9.931], [5.556, 5.339, 5.159], [1.045, 4.351, 5.819], [3.938, 9.548, 9.67], [8.348, 3.036, 8.159], [1.243, 9.675, 5.433], [8.513, 6.13, 11.922], [1.131, 4.782, 11.95], [0.204, 8.68, 6.209], [1.19, 8.384, 13.307], [7.214, 10.358, 11.494], [5.018, 2.209, 14.541], [10.467, 4.836, 13.048], [4.457, 6.346, 7.278], [8.783, 0.325, 11.898], [2.359, 7.382, 12.868], [7.862, 9.688, 6.379], [9.864, 2.401, 6.122], [0.713, 4.468, 10.417], [4.021, 10.445, 8.318], [7.293, 3.114, 5.711], [2.915, 6.08, 5.185], [0.762, 3.004, 9.742], [3.371, 5.82, 8.341], [4.822, 3.277, 6.629], [7.117, 3.914, 8.74], [0.18, 10.36, 10.066], [1.555, 5.878, 6.075], [7.176, 6.129, 10.979], [3.652, 4.265, 8.758], [3.831, 10.454, 5.198], [1.917, 5.953, 7.656], [3.85, 1.557, 8.408], [6.113, 4.17, 6.157], [2.162, 2.012, 11.967], [6.998, 7.25, 9.819], [8.106, 3.663, 13.092], [6.247, 1.118, 11.787], [1.891, 1.73, 6.051], [5.171, 9.845, 7.337], [2.058, 2.199, 10.348], [8.015, 0.734, 6.867], [0.844, 2.901, 6.556], [8.84, 5.088, 13.185], [9.223, 9.119, 5.701], [2.683, 10.059, 7.483], [0.941, 3.118, 8.169], [0.237, 8.899, 9.406], [7.796, 8.499, 9.217], [2.395, 0.167, 5.996], [3.256, 6.754, 14.026], [8.605, 5.895, 14.56], [8.362, 2.306, 6.688], [1.57, 8.238, 9.975], [4.749, 7.971, 5.279], [0.517, 7.113, 5.818], [4.431, 6.442, 5.664], [9.325, 8.181, 9.711], [0.293, 8.938, 7.816], [9.928, 2.248, 10.3], [5.069, 9.499, 5.738], [7.514, 3.397, 19.082], [6.357, 1.698, 19.407], [5.47, 0.51, 13.625], [3.739, 8.757, 21.737], [4.857, 7.009, 22.026], [6.222, 0.006, 23.498], [10.224, 6.999, 19.908], [3.738, 5.263, 21.738], [4.854, 0.008, 22.024], [3.574, 3.668, 16.835], [8.12, 5.579, 17.697], [7.52, 8.752, 23.127], [3.739, 1.76, 21.736], [1.983, 9.709, 16.096], [8.99, 5.255, 21.738], [6.266, 1.752, 21.54], [8.664, 0.002, 23.549], [5.625, 5.096, 17.662], [7.079, 5.81, 15.984], [2.272, 8.756, 23.131], [0.815, 5.341, 19.415], [3.415, 3.51, 23.55], [7.523, 3.463, 16.131], [5.025, 3.442, 19.859], [8.664, 3.5, 23.548], [4.854, 3.511, 22.024], [8.669, 7.004, 23.555], [7.517, 1.751, 23.124], [0.325, -0.036, 16.937], [0.128, 5.028, 17.614], [1.756, 0.738, 18.231], [2.269, 1.758, 23.126], [5.434, 3.23, 16.196], [0.973, 3.508, 23.5], [8.991, 8.752, 21.737], [9.343, 8.78, 19.098], [10.39, 0.428, 14.917], [10.108, 7.004, 22.029], [10.104, 3.503, 22.025], [1.02, 8.747, 21.547], [7.52, 5.253, 23.127], [10.135, 0.005, 19.923], [6.045, 8.74, 19.471], [3.421, 7.01, 23.557], [0.715, 1.833, 19.422], [8.87, 9.493, 16.978], [5.85, 1.631, 17.437], [4.997, 0.059, 19.942], [6.268, 8.75, 21.543], [6.227, 7.004, 23.5], [3.706, 4.43, 18.664], [2.099, 3.478, 19.317], [6.223, 3.507, 23.498], [2.269, 5.259, 23.13], [0.441, 8.706, 17.993], [1.016, 1.752, 21.542], [10.112, 3.623, 19.824], [9.136, 3.671, 17.572], [6.267, 5.254, 21.542], [2.554, 6.049, 18.678], [1.017, 5.252, 21.544], [9.881, 1.756, 17.816], [7.644, 7.508, 19.284], [3.415, 0.01, 23.548], [8.989, 1.751, 21.734], [4.331, 9.554, 14.178], [0.978, 7.003, 23.505], [0.974, 0.008, 23.499], [5.333, 8.837, 17.661], [6.796, 5.472, 19.295], [5.178, 6.856, 19.866], [10.105, 0.002, 22.025], [3.421, 8.189, 11.839], [10.075, 3.372, 15.704], [7.146, 0.46, 14.717], [6.711, 9.224, 12.537], [8.986, 8.684, 14.284], [5.641, 4.96, 14.882], [5.289, 7.576, 13.718], [2.01, 10.237, 14.164], [1.863, 6.18, 11.896], [3.333, 1.205, 12.641], [7.399, -0.164, 19.028], [2.13, 3.578, 12.504], [5.374, 3.761, 12.491], [6.714, 7.686, 15.358], [1.567, 4.918, 15.646], [8.808, 2.147, 14.648], [2.822, 8.852, 18.694], [6.785, -0.4, 16.786]]}, "notes_on_the_results": {"known_limit": "Where our DFT code holds a lanthanide's 4f shell in the core, it uses pslibrary's PAW files with an added f projector. That projector was set by agreement with VASP, so a repeat in VASP isn't wholly independent. "}, "run_times": ["melt and quench of 2 cells with the learned potential PET-MAD, 64 runs (162 atoms): 2,044 to 5,319 s each on 4 vCPUs (AMD EPYC, Intel Xeon).", "r²SCAN relaxation in our DFT code, 128 runs (162 atoms): 120 to 1,355 s each on 16 vCPUs (AMD EPYC, Intel Xeon).", "HSE06 single point in our DFT code, 4 runs (162 atoms): 487 to 841 s each on 16 vCPUs (AMD EPYC)."]}